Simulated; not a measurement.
{"stack_from_the_bottom_up": "Rh(111) | B2 RuSi(110)", "subject": "The electrical resistance and the adhesion of a clean, sharp join of two conductors, as at the floor of a via in a chip's wiring.", "series": ["Sharp joins with Rh(111) (what changes is the other conductor, and with it the match of the lattices)", "Sharp joins with B2 RuSi(110) (what changes is the other conductor, and with it the match of the lattices)"], "method": {"structure": "Plane-wave PAW r²SCAN in our DFT code, at 0 K, with a smooth cutoff centred on 450 eV and no spin–orbit coupling. The slab has 155 atoms and 95 Å², with vacuum beyond it and a dipole correction. Its crystals share one plane lattice, at which each bulk was relaxed along the normal. Each lead's outer planes keep that bulk's spacing, and the upper ones move as one block. The rest was relaxed with 8 k-points in the plane and 0.2 eV of Gaussian smearing, without spin.", "search": "The learned potentials PET-MAD-XS and PET-MAD proposed forms, in 360 relaxations and short anneals. Those varied each crystal's translation and twin, and the number of each lead's atoms at its face (by whole formula units), which come from or go to its bulk. 2 of 2 independent searches ended within 0.01 J/m² of PET-MAD's lowest. r²SCAN relaxed 3 forms, and the lowest that kept both leads' crystals whole is given. The faces, their terminations and orientation, and the repeat were chosen, and not searched. The interfaces were kept sharp, so mixing and reaction weren't tried.", "resistance": "Landauer transmission at zero bias between two semi-infinite perfect crystals, from plane-wave PAW DFT in our DFT code, in r²SCAN, PBEsol and LAK (the meta-GGA of Lebeda, Aschebrock and Kümmel), all on one structure. The junction's potential comes from a slab of 310 atoms, with about 15 Å or more of each crystal, k-points that span 38 Å or more, a Gaussian smearing of 0.1 eV and no search for lower electronic states. Each crystal's potential comes from a bulk run of its own. The plane waves fade out smoothly around 450 eV in r²SCAN, 360 eV in PBEsol and 570 eV in LAK. The conductance per area, G, is averaged over the electrons' energies at 300 K, with the atoms at rest, and is summed over 58 inequivalent k-points in r²SCAN, on a fixed mesh of 14×8. With G₁ and G₂ the perfect crystals' ballistic conductances, the specific resistance is 1/G − (1/G₁ + 1/G₂)/2, a formula that takes the arriving electrons' directions to be randomised. 1 fΩ m² is 10⁻¹⁵ Ω m².", "adhesion": "The work of adhesion parts two materials. A bare lead is left with a perfect, pure face, for which any atoms come from or go to its bulk. Each half keeps the stack's plane lattice, and was shaken and relaxed by r²SCAN, with no search for reconstructions. The energies are single points with 18 k-points and 0.15 eV of smearing, extrapolated to none, each with a search for lower electronic states, which tries other magnetic orders in r²SCAN only. PBEsol and RPBE use r²SCAN's structures, scaled evenly to their own mean volume of the two leads."}, "checks_and_errors": {"resistance": "This method missed its lab check. On sharp joins of 27 pairs of elemental metals, the main method differed from the resistances measured in cold, mostly sputtered multilayers by a factor of 1.8 on average, with 16 too high, and several off by over threefold. A magnet counted by a quarter of the sum of its two spins' resistances. Without the 4 pairs that mix most in those samples the mean factor was 1.6. Where two pairs' measurements differ by over 75%, it ordered them rightly 83% of the time. Through a layer of h-BN it was many orders of magnitude under the one measurement, whose transferred sheet may not have been in clean contact. We found no usable measurement for a conducting liner, a residue or a compound's join. As a second code, SIESTA with TBtrans repeated 88 of our smaller junctions in PBEsol, on the same structures and by the same formula. Of those, 53 had a liner or residue, and 81 were drawn at random. It gave no result on 2 more. It hadn't finished 2 more. Our DFT code's whole resistance differed from SIESTA's by a median 1.9%, and by at most 17%.", "adhesion": "Works of adhesion missed our lab check, on 12 similar pairs, nearly all with Cu. Clean cells at 0 K differed from the measurements, most of which were made hot, by 99% of their size on average (10 too high).", "our_tests_of_these_stacks": "In 12 stacks, longer leads with refined k-points moved the resistance by under 4%, but by 9% through graphene. In eight, denser k-points moved the work by under 1%. Relaxing 4 Å more of each lead moved the work by up to 3%, and the resistance by up to 4% in six joins and by 5, 9 and 21% through three crystalline films. In 12 joins drawn at random, a search of twice the effort from another seed found a form over 0.01 J/m² lower once, by 0.02 J/m². Another orientation can change both values far more. ", "limits": "A real join is often rough, mixed or contaminated. A small repeat has no widely spaced misfit dislocations, and fixes the crystals' orientation and strain."}, "layers_in_r²SCAN": {"lower Rh": {"crystal": "fcc", "surface_cells": 15, "principal_strains_in_the_plane_percent": [1.1, 0.1], "strain_along_the_normal_percent": -0.3}, "upper RuSi": {"crystal": "CsCl type", "surface_cells": 8, "principal_strains_in_the_plane_percent": [-0.1, -1.1], "strain_along_the_normal_percent": 0.5, "least_angle_between_its_closest_rows_and_those_of_the_crystal_below_deg": 0}, "atoms_added_to_the_lower_and_the_upper_lead's_perfect_face": [0, 0]}, "resistance": {"by_method": {"r²SCAN": {"specific_resistance_fOhm_m2": 3.46, "conductance_per_fOhm_m2": 0.2022, "perfect_crystal's_ballistic_conductance_per_fOhm_m2": {"lower Rh": 2.21, "upper RuSi": 0.398}, "percent_of_channels_reflected": {"lower Rh": 90.8, "upper RuSi": 49.2}, "percent_that_must_reflect_for_want_of_a_channel_at_the_same_wavevector_of_this_cell": {"lower Rh": 82.0, "upper RuSi": 0.0}, "change_in_the_resistance_on_every_other_k_point_percent": -0.5}, "PBEsol": {"specific_resistance_fOhm_m2": 3.18, "conductance_per_fOhm_m2": 0.2166, "perfect_crystal's_ballistic_conductance_per_fOhm_m2": {"lower Rh": 2.19, "upper RuSi": 0.414}, "percent_of_channels_reflected": {"lower Rh": 90.1, "upper RuSi": 47.7}, "percent_that_must_reflect_for_want_of_a_channel_at_the_same_wavevector_of_this_cell": {"lower Rh": 81.0, "upper RuSi": 1.0}, "change_in_the_resistance_on_every_other_k_point_percent": 0.0}, "LAK": {"specific_resistance_fOhm_m2": 3.52, "conductance_per_fOhm_m2": 0.2011, "perfect_crystal's_ballistic_conductance_per_fOhm_m2": {"lower Rh": 2.23, "upper RuSi": 0.408}, "percent_of_channels_reflected": {"lower Rh": 91.0, "upper RuSi": 50.7}, "percent_that_must_reflect_for_want_of_a_channel_at_the_same_wavevector_of_this_cell": {"lower Rh": 82.0, "upper RuSi": 0.0}, "change_in_the_resistance_on_every_other_k_point_percent": -1.0}}, "range_across_methods_as_percent_of_their_mean": 10.1, "what_it_adds_to_a_via_of_10_by_10_nm_in_r²SCAN_ohm": 34.6, "specific_resistance_if_the_join_scattered_every_electron_at_random_from_r²SCAN's_leads_fOhm_m2": 1.48}, "adhesion": {"lower Rh | upper RuSi": {"work_of_adhesion_J_m2": {"r²SCAN": 3.88, "PBEsol": 4.24, "RPBE": 3.21}, "work_functions_of_the_parted_faces_in_r²SCAN_eV": {"lower half": 5.12, "upper half": 4.97}}}, "with_copper_for_comparison": {"Cu(111) | Rh(111)": {"specific_resistance_fOhm_m2": {"r²SCAN": 0.422, "PBEsol": 0.427, "LAK": 0.418}, "work_of_adhesion_J_m2": {"r²SCAN": 3.27, "PBEsol": 3.48, "RPBE": 2.46}}, "Cu(111) | B2 RuSi(110)": {"specific_resistance_fOhm_m2": {"r²SCAN": 3.56, "PBEsol": 3.29, "LAK": 3.57}, "work_of_adhesion_J_m2": {"r²SCAN": 2.56, "PBEsol": 2.82, "RPBE": 1.94}}}, "bonds_and_charges_in_r²SCAN": {"lower Rh | upper RuSi": {"spacing_of_the_two_first_layers_A": 2.16, "their_ranges_of_heights_A": [0.28, 0.31], "pairs_of_the_two_materials": {"Rh-Si": {"shortest_A": 2.39, "within_3.04_A": {"per_nm2": 23.2, "mean_A": 2.57}}, "Rh-Ru": {"shortest_A": 2.64, "within_3.44_A": {"per_nm2": 28.4, "mean_A": 2.85}}}, "atoms_at_the_interface": {"lower Rh": {"Rh": {"atoms": 15, "mean_bader_charge_e": -0.18, "mean_hirshfeld_moment_muB": -0.01}}, "upper RuSi": {"Si": {"atoms": 8, "mean_bader_charge_e": 0.79, "mean_hirshfeld_moment_muB": 0.0}, "Ru": {"atoms": 8, "mean_bader_charge_e": -0.65, "mean_hirshfeld_moment_muB": 0.0}}}}, "the leads' deeper relaxed planes": {"lower Rh": {"Rh": {"atoms": 30, "mean_bader_charge_e": 0.0, "mean_hirshfeld_moment_muB": -0.07}}, "upper RuSi": {"Si": {"atoms": 16, "mean_bader_charge_e": 0.87, "mean_hirshfeld_moment_muB": 0.0}, "Ru": {"atoms": 16, "mean_bader_charge_e": -0.77, "mean_hirshfeld_moment_muB": 0.0}}}, "net_bader_charge_e_per_nm2": {"lower Rh": -2.9, "upper RuSi": 2.9}}, "notes": ["r²SCAN found moments of up to 0.4 μB in the stack and 0.5 μB in the lower half, counting the slab's far faces. The other methods' single points lost them, so those moments may be an artefact of r²SCAN."], "structure": {"about": "The relaxed slab. Its first 30 atoms and its next 32 are perfect crystal, which the lower and the upper lead continue.", "cell_A": [[7.1237, 0.0, 0.0], [2.4592, 13.3264, 0.0], [0.0, 0.0, 33.0]], "atoms_A": [["Rh", 4.033, 4.758, 8.687], ["Rh", 6.572, 5.647, 8.687], ["Rh", 1.987, 6.535, 8.687], ["Rh", 4.525, 7.424, 8.687], ["Rh", 7.064, 8.312, 8.687], ["Rh", 2.479, 9.2, 8.687], ["Rh", 5.017, 10.089, 8.687], ["Rh", 7.556, 10.977, 8.687], ["Rh", 2.97, 11.866, 8.687], ["Rh", 5.509, 12.754, 8.687], ["Rh", 5.588, 0.316, 8.687], ["Rh", 1.003, 1.205, 8.687], ["Rh", 3.542, 2.093, 8.687], ["Rh", 6.08, 2.981, 8.687], ["Rh", 1.495, 3.87, 8.687], ["Rh", 5.042, 5.948, 6.5], ["Rh", 7.58, 6.836, 6.5], ["Rh", 2.995, 7.725, 6.5], ["Rh", 5.534, 8.613, 6.5], ["Rh", 8.072, 9.502, 6.5], ["Rh", 3.487, 10.39, 6.5], ["Rh", 6.026, 11.278, 6.5], ["Rh", 8.564, 12.167, 6.5], ["Rh", 3.979, 13.055, 6.5], ["Rh", 4.058, 0.617, 6.5], ["Rh", 6.597, 1.506, 6.5], ["Rh", 2.011, 2.394, 6.5], ["Rh", 4.55, 3.283, 6.5], ["Rh", 7.088, 4.171, 6.5], ["Rh", 2.503, 5.059, 6.5], ["Si", 2.09, 1.584, 23.645], ["Si", 2.154, 11.579, 23.645], ["Si", 6.882, 8.247, 23.645], ["Si", 4.486, 4.916, 23.645], ["Si", 6.85, 3.25, 23.645], ["Si", 6.913, 13.245, 23.645], ["Si", 4.518, 9.913, 23.645], ["Si", 2.122, 6.582, 23.645], ["Ru", 4.47, 2.417, 23.645], ["Ru", 4.534, 12.412, 23.645], ["Ru", 2.138, 9.08, 23.645], ["Ru", 6.866, 5.749, 23.645], ["Ru", 2.106, 4.083, 23.645], ["Ru", 6.834, 0.751, 23.645], ["Ru", 6.898, 10.746, 23.645], ["Ru", 4.502, 7.415, 23.645], ["Si", 3.352, 13.245, 25.716], ["Si", 8.08, 9.913, 25.716], ["Si", 5.684, 6.582, 25.716], ["Si", 3.288, 3.25, 25.716], ["Si", 5.652, 1.584, 25.716], ["Si", 5.716, 11.579, 25.716], ["Si", 3.32, 8.247, 25.716], ["Si", 0.924, 4.916, 25.716], ["Ru", 3.272, 0.751, 25.716], ["Ru", 3.336, 10.746, 25.716], ["Ru", 8.064, 7.415, 25.716], ["Ru", 5.668, 4.083, 25.716], ["Ru", 0.908, 2.417, 25.716], ["Ru", 8.095, 12.412, 25.716], ["Ru", 5.7, 9.08, 25.716], ["Ru", 3.304, 5.749, 25.716], ["Rh", 1.019, 1.194, 15.208], ["Rh", 3.581, 2.091, 15.204], ["Rh", 6.135, 2.942, 15.247], ["Rh", 1.571, 3.853, 15.301], ["Rh", 4.104, 4.716, 15.219], ["Rh", 6.655, 5.655, 15.432], ["Rh", 2.035, 6.512, 15.184], ["Rh", 4.534, 7.437, 15.46], ["Rh", 7.03, 8.344, 15.187], ["Rh", 2.422, 9.224, 15.399], ["Rh", 4.953, 10.139, 15.225], ["Rh", 7.493, 11.019, 15.271], ["Rh", 2.911, 11.915, 15.243], ["Rh", 5.474, 12.78, 15.189], ["Rh", 5.573, 0.346, 15.207], ["Rh", 2.04, 2.384, 13.013], ["Rh", 4.59, 3.272, 13.031], ["Rh", 7.117, 4.169, 13.055], ["Rh", 2.534, 5.049, 13.047], ["Rh", 5.06, 5.94, 13.075], ["Rh", 7.585, 6.83, 13.068], ["Rh", 2.996, 7.715, 13.071], ["Rh", 5.52, 8.605, 13.065], ["Rh", 8.059, 9.491, 13.05], ["Rh", 3.468, 10.38, 13.055], ["Rh", 6.011, 11.264, 13.021], ["Rh", 8.56, 12.156, 13.019], ["Rh", 3.974, 13.04, 13.011], ["Rh", 4.073, 0.602, 12.994], ["Rh", 6.618, 1.494, 13.025], ["Rh", 3.037, 3.578, 10.852], ["Rh", 5.581, 4.467, 10.854], ["Rh", 0.984, 5.355, 10.864], ["Rh", 3.529, 6.242, 10.853], ["Rh", 6.05, 7.128, 10.871], ["Rh", 8.595, 8.013, 10.85], ["Rh", 3.995, 8.898, 10.87], ["Rh", 6.538, 9.782, 10.84], ["Rh", 9.071, 10.67, 10.857], ["Rh", 4.488, 11.556, 10.833], ["Rh", 7.029, 12.444, 10.838], ["Rh", 7.116, 0.01, 10.834], ["Rh", 2.532, 0.901, 10.836], ["Rh", 5.082, 1.795, 10.842], ["Rh", 0.497, 2.685, 10.849], ["Si", 5.68, 6.586, 17.41], ["Si", 3.252, 3.271, 17.279], ["Si", 3.371, 13.232, 17.307], ["Si", 8.085, 9.891, 17.302], ["Si", 3.314, 8.244, 17.393], ["Si", 0.918, 4.928, 17.345], ["Si", 5.631, 1.588, 17.315], ["Si", 5.758, 11.546, 17.239], ["Ru", 8.064, 7.406, 17.504], ["Ru", 5.623, 4.157, 17.54], ["Ru", 3.259, 0.756, 17.54], ["Ru", 3.378, 10.677, 17.55], ["Ru", 5.719, 9.023, 17.534], ["Ru", 3.291, 5.806, 17.519], ["Ru", 0.859, 2.475, 17.536], ["Ru", 8.126, 12.361, 17.545], ["Si", 4.459, 4.912, 19.519], ["Si", 2.073, 1.586, 19.465], ["Si", 2.178, 11.575, 19.493], ["Si", 6.893, 8.252, 19.52], ["Si", 2.113, 6.58, 19.519], ["Si", 6.818, 3.252, 19.496], ["Si", 6.918, 13.24, 19.463], ["Si", 4.545, 9.917, 19.518], ["Ru", 6.866, 5.763, 19.56], ["Ru", 4.461, 2.426, 19.538], ["Ru", 4.534, 12.406, 19.544], ["Ru", 2.137, 9.061, 19.556], ["Ru", 4.501, 7.41, 19.574], ["Ru", 2.101, 4.099, 19.541], ["Ru", 6.829, 0.754, 19.533], ["Ru", 6.902, 10.732, 19.548], ["Si", 3.284, 3.243, 21.562], ["Si", 3.355, 13.246, 21.55], ["Si", 8.075, 9.92, 21.568], ["Si", 5.685, 6.58, 21.583], ["Si", 0.927, 4.91, 21.573], ["Si", 5.647, 1.581, 21.552], ["Si", 5.719, 11.584, 21.558], ["Si", 3.315, 8.25, 21.58], ["Ru", 5.669, 4.086, 21.602], ["Ru", 3.273, 0.752, 21.598], ["Ru", 3.333, 10.741, 21.602], ["Ru", 8.063, 7.414, 21.611], ["Ru", 3.303, 5.747, 21.609], ["Ru", 0.908, 2.42, 21.595], ["Ru", 8.097, 12.411, 21.598], ["Ru", 5.698, 9.079, 21.61]]}, "run_times": ["r²SCAN relaxation of a bulk crystal, in our DFT code (1 atoms): 4 s on 8 vCPUs (AMD EPYC).", "r²SCAN relaxation of a bulk crystal, in our DFT code (2 atoms): 12 s on 16 vCPUs (AMD EPYC).", "r²SCAN relaxation of the bulk crystals on their common plane lattice, in our DFT code (1 atoms): 158 s on 16 vCPUs (Intel Xeon).", "search for the stack's forms with the learned potentials PET-MAD-XS and PET-MAD, 2 runs (155 atoms): 642 to 684 s each on 16 vCPUs (AMD EPYC).", "r²SCAN relaxation of the stack, in our DFT code, 3 runs (154 to 155 atoms): 300 to 402 s each on 32 vCPUs (AMD EPYC, Intel Xeon).", "r²SCAN single point of a strained bulk crystal, in our DFT code (1 atoms): 154 s on 16 vCPUs (Intel Xeon).", "r²SCAN single point, in our DFT code (155 atoms): 1,833 s on 32 vCPUs (AMD EPYC).", "r²SCAN relaxation of one of the parted halves, in our DFT code, 3 runs (75 to 80 atoms): 74 to 449 s each on 16 vCPUs (AMD EPYC, Intel Xeon).", "r²SCAN single point, in our DFT code, 3 runs (75 to 80 atoms): 1,058 to 9,037 s each on 16 vCPUs (Intel Xeon, Intel Xeon 6975P-C).", "PBEsol relaxation of a bulk crystal, in our DFT code (1 atoms): 9 s on 8 vCPUs (AMD EPYC).", "PBEsol relaxation of a bulk crystal, in our DFT code (2 atoms): 16 s on 16 vCPUs (Intel Xeon).", "PBEsol single point, in our DFT code, 2 runs (75 to 80 atoms): 268 to 277 s each on 16 vCPUs (Intel Xeon).", "RPBE relaxation of a bulk crystal, in our DFT code (1 atoms): 6 s on 8 vCPUs (AMD EPYC).", "RPBE relaxation of a bulk crystal, in our DFT code (2 atoms): 17 s on 16 vCPUs (Intel Xeon).", "RPBE single point, in our DFT code, 2 runs (75 to 80 atoms): 473 to 743 s each on 16 vCPUs (AMD EPYC, Intel Xeon).", "PBEsol single point, in our DFT code (155 atoms): 36 s on one H100.", "RPBE single point, in our DFT code (155 atoms): 40 s on one H100.", "r²SCAN transmission in our DFT code (310 atoms): 189 s on one H100.", "PBEsol transmission in our DFT code (310 atoms): 172 s on one H100.", "LAK transmission in our DFT code (310 atoms): 252 s on one H100."]}